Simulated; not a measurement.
{"material": "amorphous SiO₂/largely crystalline HfO₂ with an oxide layer of 75% P and 25% Ba", "family": "dipole layers between amorphous silica and largely crystalline hafnia", "design": {"dopant": "P", "codopant": "Ba", "share": 25}, "added_cations_1e14_per_cm2": {"Ba": 1.81, "P": 5.44}, "method": "Learned potentials made this structure. NEP89 quenched the two films, and PET-MAD relaxed them, and then, with every mass set to 25 u, melted the middle of the stack at 5000 K, held it at 3200 K for 4.5 ps, cooled it to 1400 K in 9 ps and then to 100 K, and relaxed it. r²SCAN at 500 eV (PAW, Γ point, dipole correction) then relaxed it for up to 12 steps, towards 0.12 eV/Å. Atoms tagged 0 stayed where the potentials put them, and those tagged 2 moved as one body. The undoped stacks' and crystalline oxides' values were calculated beforehand in the DFT code, with the same PAW files. A threshold shift is the vacuum step of a blank, which is the same stack with a layer of HfO₂, less this stack's. In trials with P alone, no chain of bonds joined the silica to the hafnia in 3 of 16 cells. The shift of such a cell is that of two separate faces with the oxide between them, and not of a bonded gate stack.", "check_against_measurements": "This method missed its check: for six elements, differences between mean shifts were 0.32 V off, where 0.25 was allowed and predicting no change gives 0.44. That supports a large change's direction, and not its size. The other quantities are unchecked. No measured shift was compared for Ba. No measured shift was compared for P.", "limits": "There is no silicon channel, gate metal or fixed charge, and the layer was put at the interface by hand. The potentials have no explicit long-range electrostatics. PET-MAD's energies favour large dipoles more than r²SCAN's do, so it probably exaggerates differences between layers. The slab's free faces can set its gap. The melt's height is fixed by an assumed volume for each oxide, which the added thickness mostly repeats.", "note": "This is one small glass. Its step scatters from glass to glass by 0.6 to 1.2 V, depending on the layer, so only the mean of many is a prediction. A state's shares are as the DFT code divides it among the atoms, and another division would give other shares.", "zero_of_the_shifts": "The blank only adds HfO₂ to HfO₂, which should shift nothing, yet its vacuum step lies 0.26 ± 0.05 V from that of the stack with no layer, for an unknown cause. So the zero of these shifts is unsure by about that much, and those from the blank were mostly more negative than the measured ones.", "threshold_shift_of_all_cells_V": {"mean": -0.817, "standard_error": 0.097, "cells": 127, "mean_from_the_stack_with_no_layer": -0.553}, "r2SCAN": {"vacuum_step_hafnia_less_silica_eV": -1.053, "slab_gap_eV": 3.818, "highest_filled_state_shares": {"Si": 0.04, "O": 0.93, "Hf": 0.01, "P": 0.0, "Ba": 0.01}, "lowest_empty_state_shares": {"Si": 0.0, "O": 0.4, "Hf": 0.6, "P": 0.0, "Ba": 0.0}, "threshold_shift_V": 0.431, "largest_force_left_eV_per_angstrom": 0.123, "dopants": {"Ba": {"effective_coordination_number": 6.34, "oxygen_bond_angstrom": 2.784, "share_of_its_oxygens_on_Si": 0.13, "share_of_its_oxygens_on_Hf": 0.67}, "P": {"effective_coordination_number": 3.84, "oxygen_bond_angstrom": 1.536, "share_of_its_oxygens_on_Si": 0.14, "share_of_its_oxygens_on_Hf": 0.64}}, "Si_O_Si_bridges": 45, "oxygens_on_one_Si": 6, "O_O_bonds": 0}, "structure_from_the_learned_potentials": {"cell_angstrom": [10.5, 10.5, 30.0], "elements": "Si O O Si Si O O O O Si O O O Si O Si O Si O O O O Si O Si Si Si Si O O Si O O O Si Si Si Si O O O O Si O O O Si O O O O O O O O Si O O O O O O O O O Si O Si O Si O Si O O O Hf O O Hf O Hf Hf Hf O O Hf Hf O Hf O O O Hf O Hf O O O O O Hf Hf O O Hf O Hf O O O O O O Hf Hf O O Hf O O O O O Hf O Hf O O O Hf O Hf O O O Hf Hf O O Hf O O O O O O P Ba O O P P O Ba O P P P O O O O O O O O O O O", "tags": "0111101011101010110111000111001100110100100001010011111111011110001000012122112121212112222112111121222122111121111221221211222222122112121121211111111111111111111111111", "positions_angstrom": [[6.169, 8.598, 8.45], [1.164, 9.998, 11.293], [9.853, 3.172, 9.588], [10.166, 9.97, 10.725], [7.122, 5.077, 11.649], [3.147, 6.063, 6.69], [3.364, 5.073, 10.323], [7.966, 6.501, 5.947], [5.468, 8.142, 9.836], [8.29, 8.374, 12.166], [9.649, 2.079, 16.828], [3.481, 0.656, 8.11], [5.863, 4.246, 11.066], [1.668, 5.991, 7.38], [6.801, 9.022, 12.046], [1.436, 3.488, 6.081], [2.026, 9.665, 13.968], [1.744, 0.137, 12.664], [7.749, 8.847, 8.641], [9.59, 10.143, 17.552], [4.983, 1.133, 10.162], [2.146, 6.948, 11.623], [9.06, 3.06, 6.427], [9.16, 4.525, 7.071], [2.323, 1.757, 8.298], [9.903, 4.173, 10.834], [4.314, 4.477, 11.512], [1.992, 5.961, 10.334], [2.502, 4.258, 5.068], [5.231, 5.897, 5.29], [8.942, 7.956, 9.287], [8.437, 4.86, 10.744], [0.892, 1.212, 8.819], [1.892, 6.64, 8.86], [5.738, 7.97, 11.419], [0.285, 2.713, 13.589], [6.396, 6.218, 6.434], [2.265, 8.47, 15.042], [6.425, 4.864, 7.371], [9.197, 1.808, 7.46], [7.668, 4.73, 13.125], [5.918, 7.503, 7.29], [6.14, 3.351, 6.794], [2.119, 2.193, 6.745], [5.834, 2.175, 7.864], [2.817, 2.455, 9.708], [3.899, 4.96, 5.718], [4.373, 8.09, 12.247], [10.445, 3.09, 5.486], [4.702, 3.563, 6.045], [10.492, 1.303, 18.982], [3.128, 0.705, 12.045], [0.592, 5.212, 10.546], [10.236, 3.498, 12.264], [6.436, 6.546, 11.713], [3.688, 1.766, 10.944], [3.886, 3.004, 11.951], [9.304, 0.705, 10.079], [7.493, 2.953, 5.912], [4.08, 5.484, 12.761], [8.581, 7.495, 10.809], [10.237, 8.883, 9.513], [0.606, 1.185, 13.128], [9.209, 6.753, 8.278], [0.376, 6.528, 6.46], [5.028, 0.92, 8.528], [9.338, 9.576, 12.078], [9.854, 1.72, 8.943], [5.696, 10.062, 8.028], [9.309, 6.097, 6.83], [1.32, 4.409, 7.441], [3.35, 6.926, 12.723], [7.324, 10.31, 23.114], [0.144, 3.851, 19.275], [2.07, 2.575, 24.88], [5.575, 3.946, 23.404], [7.887, 0.817, 15.478], [9.079, 1.222, 21.096], [3.826, 6.53, 24.507], [5.696, 6.366, 20.989], [2.074, 3.945, 23.407], [5.644, 10.45, 19.472], [9.074, 9.196, 23.407], [9.107, 3.765, 21.315], [5.577, 5.384, 24.931], [9.062, 5.078, 19.697], [1.923, 4.951, 19.511], [7.323, 7.784, 22.923], [0.326, 6.531, 24.507], [0.321, 7.783, 22.923], [9.074, 7.826, 24.88], [7.425, 8.996, 19.226], [0.312, 7.566, 20.818], [5.576, 0.134, 24.93], [8.645, 5.794, 14.43], [5.486, 8.884, 21.032], [7.413, 6.263, 19.151], [1.393, 5.598, 16.861], [2.071, 7.824, 24.882], [0.176, 5.703, 14.568], [2.073, 9.195, 23.408], [7.326, 6.531, 24.506], [3.819, 7.783, 22.924], [5.6, 1.062, 21.222], [0.324, 1.282, 24.505], [0.324, 10.309, 23.117], [0.214, 2.494, 20.786], [7.488, 3.733, 19.396], [2.364, 9.008, 21.292], [7.426, 0.942, 19.25], [0.32, 2.533, 22.921], [9.057, 6.472, 21.157], [2.056, 6.501, 20.989], [9.033, 10.299, 19.646], [7.308, 7.632, 20.749], [9.074, 0.134, 24.93], [3.818, 2.533, 22.921], [5.816, 4.959, 19.394], [0.326, 5.06, 23.117], [2.075, 0.133, 24.931], [2.868, 3.249, 18.982], [5.572, 2.576, 24.876], [0.205, 6.36, 19.25], [3.94, 7.338, 20.712], [2.077, 5.383, 24.932], [3.825, 1.282, 24.505], [9.071, 2.576, 24.876], [3.824, 5.059, 23.117], [5.572, 7.826, 24.878], [9.074, 3.947, 23.405], [7.655, 3.265, 16.284], [7.325, 1.282, 24.503], [3.824, 10.309, 23.117], [9.131, 8.955, 21.197], [3.173, 8.889, 16.344], [5.574, 9.197, 23.406], [3.881, 2.301, 20.483], [7.32, 2.535, 22.92], [5.436, 3.666, 21.044], [7.223, 2.287, 20.804], [9.075, 5.384, 24.93], [5.42, 3.59, 15.084], [7.325, 5.062, 23.115], [3.869, 5.663, 19.424], [3.3, 0.104, 19.593], [9.445, 6.508, 16.43], [4.319, 8.484, 17.37], [7.54, 8.672, 16.456], [0.789, 9.473, 19.664], [1.328, 0.807, 16.836], [0.007, 0.893, 17.477], [0.432, 6.343, 15.978], [1.458, 3.258, 14.448], [3.073, 2.948, 16.262], [5.19, 7.406, 16.818], [8.549, 2.116, 15.684], [2.033, 10.176, 20.312], [6.338, 4.231, 16.049], [8.444, 7.553, 13.576], [1.69, 0.976, 21.064], [3.725, 8.176, 18.773], [9.298, 2.734, 14.479], [5.027, 1.831, 18.96], [7.047, 5.545, 15.653], [5.165, 9.782, 17.54], [5.684, 4.43, 17.414], [2.919, 7.243, 14.236], [1.943, 3.736, 21.249], [0.892, 7.853, 15.699]]}, "structure_after_r2SCAN": {"cell_angstrom": [10.5, 10.5, 30.0], "elements": "Si O O Si Si O O O O Si O O O Si O Si O Si O O O O Si O Si Si Si Si O O Si O O O Si Si Si Si O O O O Si O O O Si O O O O O O O O Si O O O O O O O O O Si O Si O Si O Si O O O Hf O O Hf O Hf Hf Hf O O Hf Hf O Hf O O O Hf O Hf O O O O O Hf Hf O O Hf O Hf O O O O O O Hf Hf O O Hf O O O O O Hf O Hf O O O Hf O Hf O O O Hf Hf O O Hf O O O O O O P Ba O O P P O Ba O P P P O O O O O O O O O O O", "tags": "0111101011101010110111000111001100110100100001010011111111011110001000012122112121212112222112111121222122111121111221221211222222122112121121211111111111111111111111111", "positions_angstrom": [[6.169, 8.598, 8.45], [1.131, 10.085, 11.174], [9.86, 3.184, 9.575], [10.126, 9.99, 10.665], [6.971, 5.166, 11.519], [3.147, 6.063, 6.69], [3.077, 5.039, 10.422], [7.966, 6.501, 5.947], [5.385, 8.175, 9.796], [8.214, 8.448, 12.102], [9.226, 2.663, 16.514], [3.481, 0.656, 8.11], [5.652, 4.396, 11.002], [1.668, 5.991, 7.38], [6.735, 9.123, 11.937], [1.436, 3.488, 6.081], [1.767, 9.894, 13.835], [1.655, 0.322, 12.503], [7.749, 8.847, 8.641], [9.169, 10.769, 17.242], [4.997, 1.187, 10.156], [1.988, 7.063, 11.602], [9.06, 3.06, 6.427], [9.16, 4.525, 7.071], [2.323, 1.757, 8.298], [9.737, 4.306, 10.705], [4.132, 4.56, 11.558], [1.803, 6.04, 10.348], [2.502, 4.258, 5.068], [5.231, 5.897, 5.29], [8.93, 7.947, 9.28], [8.214, 4.854, 10.537], [0.892, 1.212, 8.819], [1.892, 6.64, 8.86], [5.637, 8.063, 11.383], [0.138, 2.9, 13.433], [6.396, 6.218, 6.434], [1.964, 8.711, 14.897], [6.425, 4.864, 7.371], [9.197, 1.808, 7.46], [7.583, 4.842, 12.97], [5.918, 7.503, 7.29], [6.14, 3.351, 6.794], [2.119, 2.193, 6.745], [5.834, 2.175, 7.864], [2.832, 2.495, 9.676], [3.899, 4.96, 5.718], [4.268, 8.197, 12.209], [10.445, 3.09, 5.486], [4.702, 3.563, 6.045], [10.131, 1.992, 18.614], [3.118, 0.745, 11.975], [0.307, 5.469, 10.408], [10.148, 3.797, 12.168], [6.337, 6.649, 11.675], [3.702, 1.835, 10.924], [3.832, 3.048, 11.982], [9.242, 0.7, 10.022], [7.493, 2.953, 5.912], [3.915, 5.629, 12.76], [8.536, 7.505, 10.798], [10.222, 8.872, 9.492], [0.565, 1.46, 12.8], [9.209, 6.753, 8.278], [0.376, 6.528, 6.46], [5.028, 0.92, 8.528], [9.309, 9.613, 12.024], [9.854, 1.72, 8.943], [5.696, 10.062, 8.028], [9.309, 6.097, 6.83], [1.32, 4.409, 7.441], [3.196, 7.078, 12.692], [6.916, 11.081, 22.698], [-0.251, 4.598, 18.86], [1.662, 3.345, 24.464], [5.166, 4.717, 22.988], [7.251, 1.455, 15.378], [8.655, 2.0, 20.685], [3.418, 7.3, 24.091], [5.322, 7.079, 20.6], [1.665, 4.715, 22.991], [5.164, 11.14, 19.059], [8.665, 9.967, 22.991], [8.728, 4.544, 20.896], [5.168, 6.155, 24.515], [8.668, 5.838, 19.25], [1.545, 5.716, 18.987], [6.914, 8.555, 22.507], [-0.082, 7.302, 24.091], [-0.087, 8.554, 22.507], [8.665, 8.596, 24.464], [6.974, 9.725, 18.832], [-0.091, 8.308, 20.409], [5.167, 0.905, 24.514], [8.416, 5.906, 14.354], [5.116, 9.637, 20.735], [7.003, 7.018, 18.706], [1.175, 6.06, 16.829], [1.662, 8.595, 24.466], [-0.035, 5.893, 14.556], [1.665, 9.966, 22.992], [6.917, 7.302, 24.09], [3.41, 8.554, 22.508], [5.127, 1.817, 20.777], [-0.084, 2.052, 24.089], [-0.085, 11.08, 22.701], [-0.179, 3.268, 20.38], [7.081, 4.48, 19.012], [2.0, 9.768, 20.876], [6.951, 1.667, 18.876], [-0.088, 3.304, 22.505], [8.648, 7.219, 20.73], [1.654, 7.246, 20.538], [8.566, 11.052, 19.284], [6.902, 8.371, 20.355], [8.665, 0.905, 24.514], [3.409, 3.304, 22.505], [5.414, 5.724, 18.956], [-0.083, 5.831, 22.702], [1.666, 0.904, 24.515], [2.51, 4.004, 18.563], [5.163, 3.347, 24.46], [-0.214, 7.149, 18.832], [3.566, 8.052, 20.39], [1.668, 6.154, 24.516], [3.416, 2.053, 24.089], [8.663, 3.347, 24.46], [3.416, 5.83, 22.701], [5.163, 8.596, 24.463], [8.666, 4.718, 22.989], [7.531, 4.052, 15.598], [6.916, 2.053, 24.087], [3.415, 11.08, 22.701], [8.686, 9.704, 20.803], [2.783, 9.261, 16.196], [5.165, 9.968, 22.99], [3.437, 3.054, 20.099], [6.911, 3.306, 22.504], [5.001, 4.415, 20.585], [6.789, 3.029, 20.392], [8.667, 6.155, 24.514], [5.119, 4.035, 14.721], [6.916, 5.832, 22.699], [3.491, 6.459, 18.976], [2.776, 0.838, 19.065], [9.159, 6.718, 16.37], [4.089, 9.137, 17.063], [7.279, 9.108, 16.153], [0.337, 10.194, 19.322], [0.906, 1.297, 16.483], [-0.385, 1.492, 17.146], [0.142, 6.645, 15.896], [1.192, 3.425, 14.44], [3.021, 2.99, 16.16], [4.943, 8.007, 16.603], [8.176, 2.592, 15.336], [1.595, 10.917, 19.906], [5.97, 4.827, 15.618], [8.328, 7.688, 13.527], [1.299, 1.713, 20.686], [3.686, 9.036, 18.56], [9.054, 2.71, 14.088], [4.527, 2.482, 18.499], [6.562, 6.188, 15.208], [4.824, 10.495, 16.989], [5.389, 4.955, 17.011], [2.7, 7.476, 14.174], [1.57, 4.45, 20.822], [0.554, 8.139, 15.521]]}, "run_times": ["melt and quench of 2 cells with the learned potential PET-MAD, 64 runs (169 atoms): 2,009 to 7,471 s each on 4 vCPUs (AMD EPYC, Intel Xeon).", "r²SCAN relaxation, 128 runs (169 atoms): 152 to 1,384 s each on 16 vCPUs (AMD EPYC, Intel Xeon).", "HSE06 single point, 4 runs (169 atoms): 619 to 763 s each on 16 vCPUs (AMD EPYC)."]}